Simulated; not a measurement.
{"formula": "BaOs2F12", "space_group": "P-1", "property": "band gap", "method": {"name": "HSE06, without phonons or spin–orbit coupling", "program": "dft", "known_error": "In our one test on a magnet of a 4d or 5d metal HSE06's gap was about 2 eV wider than the measured one, and in 44 magnetic insulators of 3d metals it missed by 0.7 eV on average."}, "notes": ["Whether the gap is direct is judged in the zone of the magnetic cell, which is twice as large as the crystal's primitive cell and folds its bands.", "Excitations within a partly filled d shell can absorb light far below this gap.", "Spin–orbit coupling, which is left out, may change this gap.", "The remaining notes are on the crystal's structure and ground state.", "The magnetic orders were compared without spin–orbit coupling, which is strong on Os, and can change which is lowest.", "r²SCAN+rVV10 can choose the wrong magnetic order, or give one to a crystal that really has none."], "structure": {"cell": {"a": 4.885, "b": 4.893, "c": 8.871, "alpha": 101.99, "beta": 92.09, "gamma": 97.3}, "sites": [["Ba", "1a", 0, 0, 0], ["Os", "2i", 0.3971, 0.3132, 0.7238], ["F", "2i", 0.1118, 0.4643, 0.8498], ["F", "2i", 0.1689, 0.9633, 0.6983], ["F", "2i", 0.2419, 0.3976, 0.55], ["F", "2i", 0.3204, 0.8436, 0.3801], ["F", "2i", 0.38, 0.3298, 0.2227], ["F", "2i", 0.4617, 0.7792, 0.0878]], "relaxed_in": "r²SCAN+rVV10", "starting_structure": "a calculated one from the Open Quantum Materials Database"}, "values": {"band_gap_eV": 3.68, "gap_type": "indirect, but nearly direct", "least_direct_gap_eV": 3.69, "band_gap_with_spin_orbit_eV": null}, "ground_state": {"method": "r²SCAN+rVV10", "program": "dft", "energy_above_hull_meV_per_atom": 0, "band_gap_eV": 2.13, "band_gap_with_spin_orbit_eV": 1.81, "magnetic_order": "antiferromagnetic"}, "notes_on_the_results": {"notes": ["HSE06 with spin–orbit coupling isn't set up here for magnets. The change that the coupling makes in r²SCAN+rVV10 would leave a gap of 3.35 eV, but what it does to this partly filled shell there needn't hold in HSE06.", "The remaining notes are on the crystal's structure and ground state.", "The crystal's relaxation began in space group P1 with 15 atoms in the primitive cell, and ended within 0.03 Å of the higher symmetry of space group P-1."]}, "run_times": {"this_property": ["HSE06 single point with band energies (30 atoms, 24 k-points, bands at 4 k-points, spin-polarised): 2.1 min on 16 vCPUs (Intel Xeon)."]}}